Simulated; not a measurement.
{"formula": "AgBiO3", "space_group": "R-3", "property": "Seebeck coefficient against doping and temperature", "of": {"carriers": "holes"}, "method": {"name": "Boltzmann equation at a constant relaxation time, on r²SCAN's bands with spin–orbit coupling", "program": "The DFT code and BoltzTraP2 26.3.1", "known_error": "In our tests on six undoped semimetals at 300 K, it had the wrong sign in four, and missed the measured coefficients by 9 to 177 μV/K. In later tests with the DFT code on ScAs and WSi₂, whose bands overlap by over 1 eV, it had the right signs, and missed their small coefficients by up to 7 μV/K. In our tests on 18 doped crystals with gaps under 1 eV in r²SCAN, it missed 76 measured coefficients by 24 μV/K in the median, and nine in ten by under 100."}, "notes": ["BoltzTraP2 interpolated the bands from 312 k-points that symmetry leaves distinct, and misses further points near the edges by about 2 meV.", "Each mass is that of one parabolic band with as many holes and the same conductivity or Seebeck coefficient. Those are of the holes alone, and count the undoped crystal's own among them.", "The values without an axis are for grains of all orientations side by side.", "While one sign of carrier conducts, the coefficient depends on how the relaxation time changes with energy, and not on its length. The second set of values has scattering in proportion to the density of states, which in doped crystals missed measurements by more, nearly always falling short, and sometimes had the wrong sign. Among undoped semimetals it had the measured sign in CoSi, NbP, NbAs, TaAs and ScAs, but on r²SCAN's bands not in Fe₂VAl.", "Doping only moves the Fermi level in the static crystal's bands, which is crude at 10²¹ per cm³. Phonon drag and polarons are left out, and whether the crystal can be so doped or so heated isn't calculated.", "The remaining notes are on the crystal's structure and ground state.", "r²SCAN puts Cu's and Ag's filled d levels too high, so such a compound's gap is typically 0.8 to 1.5 eV too narrow, and can close."], "caution": "Some of these results are doubtful; see the notes after them.", "values": {"net_doping_per_cm3": [1e+18, 1e+19, 1e+20, 1e+21], "seebeck_coefficient_microvolt_per_K": {"300 K": [-20, -19, -9, 56], "600 K": [-43, -43, -41, -8], "900 K": [-52, -52, -51, -36]}, "seebeck_coefficient_with_scattering_by_density_of_states_microvolt_per_K": {"300 K": [-78, -79, -87, -136], "600 K": [-67, -67, -72, -105], "900 K": [-57, -58, -61, -87]}, "seebeck_coefficient_by_axis_microvolt_per_K": {"a": {"300 K": [-35, -34, -29, 20], "600 K": [-52, -52, -52, -34], "900 K": [-59, -59, -60, -54]}, "c": {"300 K": [12, 14, 31, 106], "600 K": [-23, -22, -16, 38], "900 K": [-35, -35, -32, 0]}}, "conductivity_over_relaxation_time_1e18_per_ohm_m_s": {"300 K": [12, 12, 12, 13], "600 K": [20, 20, 20, 17], "900 K": [28, 28, 27, 23]}, "conductivity_over_relaxation_time_by_axis_1e18_per_ohm_m_s": {"a": {"300 K": [13, 13, 12, 11], "600 K": [21, 21, 20, 17], "900 K": [29, 29, 28, 23]}, "c": {"300 K": [12, 12, 12, 16], "600 K": [19, 19, 19, 19], "900 K": [26, 26, 25, 23]}}, "undoped_seebeck_coefficient_microvolt_per_K": {"300 K": -20, "600 K": -43, "900 K": -52}, "undoped_seebeck_coefficient_with_scattering_by_density_of_states_microvolt_per_K": {"300 K": -78, "600 K": -67, "900 K": -57}, "undoped_seebeck_coefficient_by_axis_microvolt_per_K": {"a": {"300 K": -35, "600 K": -52, "900 K": -59}, "c": {"300 K": 12, "600 K": -23, "900 K": -35}}, "undoped_conductivity_over_relaxation_time_1e18_per_ohm_m_s": {"300 K": 12, "600 K": 20, "900 K": 28}, "undoped_conductivity_over_relaxation_time_by_axis_1e18_per_ohm_m_s": {"a": {"300 K": 13, "600 K": 21, "900 K": 29}, "c": {"300 K": 12, "600 K": 19, "900 K": 26}}, "undoped_carriers_of_each_sign_per_cm3": {"300 K": 2.3e+20, "600 K": 3.6e+20, "900 K": 5e+20}, "fermi_level_below_the_valence_band_top_eV": {"300 K": [-0.06, -0.06, -0.05, -0.01], "600 K": [-0.14, -0.14, -0.13, -0.07], "900 K": [-0.22, -0.21, -0.2, -0.13]}, "conductivity_mass_in_electron_masses": {"300 K": [4.6, 4.6, 4.6, 4.8], "600 K": [7.1, 7.1, 7.2, 7.4], "900 K": [9.5, 9.5, 9.5, 9.7]}, "seebeck_mass_in_electron_masses": {"300 K": [12, 12, 12, 11], "600 K": [8.5, 8.5, 8.5, 8.2], "900 K": [7.2, 7.2, 7.1, 7.0]}, "highest_power_factor_over_relaxation_time_1e10_W_per_m_K2_s": {"300 K": 4.1}, "doping_at_that_power_factor_per_cm3": {"300 K": 1e+21}, "seebeck_coefficient_at_that_power_factor_microvolt_per_K": {"300 K": 56}, "overlap_of_these_bands_eV": 0.05}, "structure": {"cell": {"a": 5.682, "c": 15.803}, "sites": [["Ag", "6c", 0, 0, 0.1319], ["Bi", "6c", 0, 0, 0.3425], ["O", "18f", 0.015, 0.3862, 0.925]], "relaxed_in": "r²SCAN", "starting_structure": "a measured one from the Crystallography Open Database"}, "ground_state": {"method": "r²SCAN", "program": "dft", "energy_above_hull_meV_per_atom": 61, "magnetic_order": "none"}, "notes_on_the_results": {"notes": ["The undoped crystal's own electrons and holes change the coefficient by 10 μV/K or more up to 10²¹ per cm³ at 300 K, up to 10²¹ at 600 K and up to 10²¹ at 900 K, and the second set's often at heavier doping and lower temperature too. Those values, of which some even have their sign reversed, hang on the overlap, and on giving electrons and holes the same relaxation time. r²SCAN can close a real gap. HSE06 gives these bands no gap.", "The bands have an overlap of 0.05 eV, against an overlap of 0.07 eV without spin–orbit coupling. A narrow gap or an overlap can change much with the method, and these results with it.", "Within 0.3 eV of their top, the valence bands have maxima at a point near k = (0.42, −0.14, 0.67) (one valley), at Γ (one valley, 0.16 eV lower), at a point near k = (0.64, −0.31, 0.13) (6 valleys, 0.20 eV lower), at Γ (one valley, 0.21 eV lower) and further off at other points. Here k is in the reciprocal axes of the conventional cell. Valleys with a barrier of under 15 meV between them count as one.", "If the real crystal has a gap, even HSE06 may leave it too narrow or closed, since the structure was relaxed without one, which can move the bonds that set it.", "The undoped values hang on the overlap, and the coefficient above all on the assumption that electrons and holes have the same relaxation time.", "The highest power factor is sought among the dopings of 10¹⁷ to 10²¹ per cm³ that give the coefficient the carriers' own sign, and leave the Fermi level within 0.5 eV of the overlap. At 300 K it is still rising at one of those limits. At 600 and 900 K there is no such doping. At 300 K its coefficient is under 100 μV/K in size, so the carriers' own conduction of heat would leave a poor thermoelectric."]}, "run_times": {"this_property": ["r²SCAN+SOC single point with band energies, 3 runs (10 atoms, 432 k-points): from 14 s (bands at 56 k-points) to 43 s (bands at 206 k-points) on 16 vCPUs (AMD EPYC), summing to 79 s.", "BoltzTraP2, band interpolation and Boltzmann transport (10 atoms, 8 bands, 312 irreducible k-points): 6 s on 4 vCPUs (Intel Xeon).", "BoltzTraP2, band interpolation and search for valleys (10 atoms, 8 bands, 312 irreducible k-points): 4 s on 4 vCPUs (Intel Xeon).", "Together these used 22 vCPU-minutes."]}}